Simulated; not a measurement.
{"series": "A free film of monoclinic (P2₁/c) HfO2 with (110) faces, 8 layers of cations thick, at its crystal's own lattice, with both faces ended alike", "what_changes": "the ending", "about": "These values are gathered from the members' own records, and the series may have further members that aren't given here. A pair of members is compared in the methods that have both. The methods disagree on it if two put it in opposite orders, each by more than any stated margin, and it's otherwise too close to tell if one is within that margin. Signs are counted likewise. A percentage is null where the mean size is within the margin. Agreement between methods doesn't show that they're right.", "quantities": [{"quantity": "the film's gap, in eV", "methods_and_checks": [{"for": ["bare"], "about": "Single points, in VASP unless another code is named, on r²SCAN+rVV10 structures that the learned potential PET-MAD searched, at 0 K with static nuclei. One-shot HSE06 is HSE06's energy and levels on r²SCAN+rVV10's orbitals, without self-consistency. The crystals' ionisation energies in HSE06, one-shot or self-consistent, against 9 from photoemission on oxides and GaN: 7% off on average (our mark is 10%), and 3 are too large in size; the changes between them are 71% off (mark 50%), and 24 of 27 go the right way. This missed our marks. A search with twice the effort, from another seed, found a lower form, by over 0.02 J/m², in 0 of 40 bare films that keep their phase. The largest gain was 0.00 J/m², or 0% of their mean surface energy. The records give the forms so found, but a film with no such start may have missed as much. One-shot gaps are wider than self-consistent ones by 10% in TiO2, 32% in CeO2, and within 5% of them in our other compounds that had both."}, {"for": ["1 × (H2O taken up) on each face", "2 × (H2O taken up) on each face", "3 × (H2O taken up) on each face", "4 × (H2O taken up) on each face", "5 × (H2O taken up) on each face", "1 × (HF taken up) on each face", "3 × (HF taken up) on each face", "1 × (HCl taken up) on each face", "3 × (HCl taken up) on each face", "1 × (NH3 taken up) on each face", "3 × (NH3 taken up) on each face", "1 × (O replaced by NH) on each face", "3 × (O replaced by NH) on each face"], "about": "Single points, in VASP unless another code is named, on r²SCAN+rVV10 structures that the learned potential PET-MAD searched, at 0 K with static nuclei. One-shot HSE06 is HSE06's energy and levels on r²SCAN+rVV10's orbitals, without self-consistency. The crystals' ionisation energies in HSE06, one-shot or self-consistent, against 9 from photoemission on oxides and GaN: 7% off on average (our mark is 10%), and 3 are too large in size; the changes between them are 71% off (mark 50%), and 24 of 27 go the right way. This missed our marks. A search with twice the effort, from another seed, found a lower form, by over 0.02 J/m², in 3 of 34 films with an ending or moved ions that keep their phase. The largest gain was 0.09 J/m², or 8% of their mean surface energy. The records give the forms so found, but a film with no such start may have missed as much. With hydrogen on the faces, the levels depend on which of several nearly tied arrangements is lowest. In 33 of our first 94 watered films with several forms, those within 0.1 eV of each other differed by over 0.5 eV in the vacuum's step, and by up to 1.9 eV, or 30% of an ionisation energy. One-shot gaps are wider than self-consistent ones by 10% in TiO2, 32% in CeO2, and within 5% of them in our other compounds that had both."}, {"for": ["1 × (O replaced by 2 F) on each face", "2 × (O replaced by 2 F) on each face", "3 × (O replaced by 2 F) on each face", "1 × (O replaced by 2 Cl) on each face", "1 × (3 O replaced by 2 N) on each face", "1 × (O added as a peroxide) on each face", "3 × (O added as a peroxide) on each face"], "about": "Single points, in VASP unless another code is named, on r²SCAN+rVV10 structures that the learned potential PET-MAD searched, at 0 K with static nuclei. One-shot HSE06 is HSE06's energy and levels on r²SCAN+rVV10's orbitals, without self-consistency. The crystals' ionisation energies in HSE06, one-shot or self-consistent, against 9 from photoemission on oxides and GaN: 7% off on average (our mark is 10%), and 3 are too large in size; the changes between them are 71% off (mark 50%), and 24 of 27 go the right way. This missed our marks. A search with twice the effort, from another seed, found a lower form, by over 0.02 J/m², in 3 of 34 films with an ending or moved ions that keep their phase. The largest gain was 0.09 J/m², or 8% of their mean surface energy. The records give the forms so found, but a film with no such start may have missed as much. One-shot gaps are wider than self-consistent ones by 10% in TiO2, 32% in CeO2, and within 5% of them in our other compounds that had both."}], "members": [{"member": "bare", "r²SCAN+rVV10": 4.31, "one-shot HSE06": 5.32, "HSE06": 5.19}, {"member": "1 × (H2O taken up) on each face", "r²SCAN+rVV10": 4.58, "one-shot HSE06": 5.82}, {"member": "2 × (H2O taken up) on each face", "r²SCAN+rVV10": 4.67, "one-shot HSE06": 5.76}, {"member": "3 × (H2O taken up) on each face", "r²SCAN+rVV10": 4.75, "one-shot HSE06": 5.96}, {"member": "4 × (H2O taken up) on each face", "note": "Some of its molecules are on no cation, and its levels depend on how those are turned, so they aren't compared."}, {"member": "5 × (H2O taken up) on each face", "note": "Some of its molecules are on no cation, and its levels depend on how those are turned, so they aren't compared."}, {"member": "1 × (HF taken up) on each face", "r²SCAN+rVV10": 4.64, "one-shot HSE06": 5.87}, {"member": "3 × (HF taken up) on each face", "r²SCAN+rVV10": 4.75, "one-shot HSE06": 5.97}, {"member": "1 × (HCl taken up) on each face", "r²SCAN+rVV10": 4.56, "one-shot HSE06": 5.76}, {"member": "3 × (HCl taken up) on each face", "r²SCAN+rVV10": 4.09, "one-shot HSE06": 5.21}, {"member": "1 × (NH3 taken up) on each face", "note": "The first empty level of the film lies so near the vacuum's that it may be a state of the vacuum.", "r²SCAN+rVV10": 4.2, "one-shot HSE06": 4.95}, {"member": "3 × (NH3 taken up) on each face", "note": "Some of its molecules are on no cation, and its levels depend on how those are turned, so they aren't compared."}, {"member": "1 × (O replaced by 2 F) on each face", "r²SCAN+rVV10": 4.6, "one-shot HSE06": 5.84}, {"member": "2 × (O replaced by 2 F) on each face", "r²SCAN+rVV10": 4.79, "one-shot HSE06": 6.01}, {"member": "3 × (O replaced by 2 F) on each face", "note": "It lies on another cut of the crystal than the one that breaks the fewest bonds, on which it ended higher or left its phase. Its cut leaves part of a rumpled layer on each face, so each of its layers here joins parts of two. Like films may lie on either cut, and a difference between them can be mainly due to that. The bare film that its change counts from lies on another cut of the crystal, so that change includes rearranging the film from one cut to the other. Its cut leaves two unlike faces.", "r²SCAN+rVV10": 4.72, "one-shot HSE06": 5.94}, {"member": "1 × (O replaced by 2 Cl) on each face", "r²SCAN+rVV10": 4.2, "one-shot HSE06": 5.35}, {"member": "1 × (O replaced by NH) on each face", "r²SCAN+rVV10": 3.98, "one-shot HSE06": 4.88, "HSE06": 4.77}, {"member": "3 × (O replaced by NH) on each face", "r²SCAN+rVV10": 3.7, "one-shot HSE06": 4.52, "HSE06": 4.43}, {"member": "1 × (3 O replaced by 2 N) on each face", "r²SCAN+rVV10": 3.75, "one-shot HSE06": 4.54, "HSE06": 4.46}, {"member": "1 × (O added as a peroxide) on each face", "r²SCAN+rVV10": 4.09, "one-shot HSE06": 5.52, "HSE06": 5.38}, {"member": "3 × (O added as a peroxide) on each face", "r²SCAN+rVV10": 3.65, "one-shot HSE06": 5.13}], "agreement": {"margin": 0.05, "all methods": {"on_each_member's_sign": {"agree": 18, "disagree": 0}, "on_each_pair's_order": {"agree": 126, "disagree": 9, "too_close_to_tell": 18}}, "one-shot HSE06 against r²SCAN+rVV10": {"on_each_member's_sign": {"agree": 18, "disagree": 0}, "on_each_pair's_order": {"agree": 126, "disagree": 9, "too_close_to_tell": 18}, "mean_difference": 1.13, "mean_absolute_difference_as_percent_of_the_mean_size": 26.0, "mean_absolute_difference_in_changes_between_members_as_percent_of_their_mean_size": 50.7}, "HSE06 against r²SCAN+rVV10": {"on_each_member's_sign": {"agree": 5, "disagree": 0}, "on_each_pair's_order": {"agree": 8, "disagree": 1, "too_close_to_tell": 1}, "mean_difference": 0.88, "mean_absolute_difference_as_percent_of_the_mean_size": 22.2, "mean_absolute_difference_in_changes_between_members_as_percent_of_their_mean_size": 84.0}}}, {"quantity": "the crystal's ionisation energy through the film's faces, as their mean, in eV", "methods_and_checks": [{"for": ["bare"], "about": "Single points, in VASP unless another code is named, on r²SCAN+rVV10 structures that the learned potential PET-MAD searched, at 0 K with static nuclei. One-shot HSE06 is HSE06's energy and levels on r²SCAN+rVV10's orbitals, without self-consistency. The crystals' ionisation energies in HSE06, one-shot or self-consistent, against 9 from photoemission on oxides and GaN: 7% off on average (our mark is 10%), and 3 are too large in size; the changes between them are 71% off (mark 50%), and 24 of 27 go the right way. This missed our marks. A search with twice the effort, from another seed, found a lower form, by over 0.02 J/m², in 0 of 40 bare films that keep their phase. The largest gain was 0.00 J/m², or 0% of their mean surface energy. The records give the forms so found, but a film with no such start may have missed as much. One-shot gaps are wider than self-consistent ones by 10% in TiO2, 32% in CeO2, and within 5% of them in our other compounds that had both."}, {"for": ["1 × (H2O taken up) on each face", "2 × (H2O taken up) on each face", "3 × (H2O taken up) on each face", "4 × (H2O taken up) on each face", "5 × (H2O taken up) on each face", "1 × (HF taken up) on each face", "3 × (HF taken up) on each face", "1 × (HCl taken up) on each face", "3 × (HCl taken up) on each face", "1 × (NH3 taken up) on each face", "3 × (NH3 taken up) on each face", "1 × (O replaced by NH) on each face", "3 × (O replaced by NH) on each face"], "about": "Single points, in VASP unless another code is named, on r²SCAN+rVV10 structures that the learned potential PET-MAD searched, at 0 K with static nuclei. One-shot HSE06 is HSE06's energy and levels on r²SCAN+rVV10's orbitals, without self-consistency. The crystals' ionisation energies in HSE06, one-shot or self-consistent, against 9 from photoemission on oxides and GaN: 7% off on average (our mark is 10%), and 3 are too large in size; the changes between them are 71% off (mark 50%), and 24 of 27 go the right way. This missed our marks. A search with twice the effort, from another seed, found a lower form, by over 0.02 J/m², in 3 of 34 films with an ending or moved ions that keep their phase. The largest gain was 0.09 J/m², or 8% of their mean surface energy. The records give the forms so found, but a film with no such start may have missed as much. With hydrogen on the faces, the levels depend on which of several nearly tied arrangements is lowest. In 33 of our first 94 watered films with several forms, those within 0.1 eV of each other differed by over 0.5 eV in the vacuum's step, and by up to 1.9 eV, or 30% of an ionisation energy. One-shot gaps are wider than self-consistent ones by 10% in TiO2, 32% in CeO2, and within 5% of them in our other compounds that had both."}, {"for": ["1 × (O replaced by 2 F) on each face", "2 × (O replaced by 2 F) on each face", "3 × (O replaced by 2 F) on each face", "1 × (O replaced by 2 Cl) on each face", "1 × (3 O replaced by 2 N) on each face", "1 × (O added as a peroxide) on each face", "3 × (O added as a peroxide) on each face"], "about": "Single points, in VASP unless another code is named, on r²SCAN+rVV10 structures that the learned potential PET-MAD searched, at 0 K with static nuclei. One-shot HSE06 is HSE06's energy and levels on r²SCAN+rVV10's orbitals, without self-consistency. The crystals' ionisation energies in HSE06, one-shot or self-consistent, against 9 from photoemission on oxides and GaN: 7% off on average (our mark is 10%), and 3 are too large in size; the changes between them are 71% off (mark 50%), and 24 of 27 go the right way. This missed our marks. A search with twice the effort, from another seed, found a lower form, by over 0.02 J/m², in 3 of 34 films with an ending or moved ions that keep their phase. The largest gain was 0.09 J/m², or 8% of their mean surface energy. The records give the forms so found, but a film with no such start may have missed as much. One-shot gaps are wider than self-consistent ones by 10% in TiO2, 32% in CeO2, and within 5% of them in our other compounds that had both."}], "members": [{"member": "bare", "r²SCAN+rVV10": 6.19, "one-shot HSE06": 6.93, "HSE06": 6.85}, {"member": "1 × (H2O taken up) on each face", "r²SCAN+rVV10": 6.92, "one-shot HSE06": 7.66}, {"member": "2 × (H2O taken up) on each face", "r²SCAN+rVV10": 5.74, "one-shot HSE06": 6.47}, {"member": "3 × (H2O taken up) on each face", "r²SCAN+rVV10": 6.13, "one-shot HSE06": 6.86}, {"member": "4 × (H2O taken up) on each face", "note": "Some of its molecules are on no cation, and its levels depend on how those are turned, so they aren't compared."}, {"member": "5 × (H2O taken up) on each face", "note": "Some of its molecules are on no cation, and its levels depend on how those are turned, so they aren't compared."}, {"member": "1 × (HF taken up) on each face", "r²SCAN+rVV10": 7.75, "one-shot HSE06": 8.49}, {"member": "3 × (HF taken up) on each face", "r²SCAN+rVV10": 8.02, "one-shot HSE06": 8.76}, {"member": "1 × (HCl taken up) on each face", "r²SCAN+rVV10": 8.19, "one-shot HSE06": 8.92}, {"member": "3 × (HCl taken up) on each face", "r²SCAN+rVV10": 8.82, "one-shot HSE06": 9.55}, {"member": "1 × (NH3 taken up) on each face", "note": "The first empty level of the film lies so near the vacuum's that it may be a state of the vacuum.", "r²SCAN+rVV10": 4.86, "one-shot HSE06": 5.59}, {"member": "3 × (NH3 taken up) on each face", "note": "Some of its molecules are on no cation, and its levels depend on how those are turned, so they aren't compared."}, {"member": "1 × (O replaced by 2 F) on each face", "r²SCAN+rVV10": 8.48, "one-shot HSE06": 9.21}, {"member": "2 × (O replaced by 2 F) on each face", "r²SCAN+rVV10": 9.83, "one-shot HSE06": 10.57}, {"member": "3 × (O replaced by 2 F) on each face", "note": "It lies on another cut of the crystal than the one that breaks the fewest bonds, on which it ended higher or left its phase. Its cut leaves part of a rumpled layer on each face, so each of its layers here joins parts of two. Like films may lie on either cut, and a difference between them can be mainly due to that. The bare film that its change counts from lies on another cut of the crystal, so that change includes rearranging the film from one cut to the other. Its cut leaves two unlike faces.", "r²SCAN+rVV10": 9.41, "one-shot HSE06": 10.14}, {"member": "1 × (O replaced by 2 Cl) on each face", "r²SCAN+rVV10": 8.86, "one-shot HSE06": 9.59}, {"member": "1 × (O replaced by NH) on each face", "r²SCAN+rVV10": 5.91, "one-shot HSE06": 6.64, "HSE06": 6.56}, {"member": "3 × (O replaced by NH) on each face", "r²SCAN+rVV10": 5.39, "one-shot HSE06": 6.12, "HSE06": 5.99}, {"member": "1 × (3 O replaced by 2 N) on each face", "r²SCAN+rVV10": 6.26, "one-shot HSE06": 7.0, "HSE06": 6.89}, {"member": "1 × (O added as a peroxide) on each face", "r²SCAN+rVV10": 6.62, "one-shot HSE06": 7.36, "HSE06": 7.31}, {"member": "3 × (O added as a peroxide) on each face", "r²SCAN+rVV10": 7.99, "one-shot HSE06": 8.72}], "agreement": {"margin": 0.05, "all methods": {"on_each_member's_sign": {"agree": 18, "disagree": 0}, "on_each_pair's_order": {"agree": 150, "disagree": 0, "too_close_to_tell": 3}}, "one-shot HSE06 against r²SCAN+rVV10": {"on_each_member's_sign": {"agree": 18, "disagree": 0}, "on_each_pair's_order": {"agree": 151, "disagree": 0, "too_close_to_tell": 2}, "mean_difference": 0.734, "mean_absolute_difference_as_percent_of_the_mean_size": 10.1, "mean_absolute_difference_in_changes_between_members_as_percent_of_their_mean_size": 0.3}, "HSE06 against r²SCAN+rVV10": {"on_each_member's_sign": {"agree": 5, "disagree": 0}, "on_each_pair's_order": {"agree": 9, "disagree": 0, "too_close_to_tell": 1}, "mean_difference": 0.646, "mean_absolute_difference_as_percent_of_the_mean_size": 10.6, "mean_absolute_difference_in_changes_between_members_as_percent_of_their_mean_size": 7.5}}}, {"quantity": "the mean surface stress, in N/m", "methods_and_checks": [{"for": ["bare"], "about": "Single points, in VASP unless another code is named, on r²SCAN+rVV10 structures that the learned potential PET-MAD searched, at 0 K with static nuclei. One-shot HSE06 is HSE06's energy and levels on r²SCAN+rVV10's orbitals, without self-consistency. It hasn't been checked against measurements. A search with twice the effort, from another seed, found a lower form, by over 0.02 J/m², in 0 of 40 bare films that keep their phase. The largest gain was 0.00 J/m², or 0% of their mean surface energy. The records give the forms so found, but a film with no such start may have missed as much."}, {"for": ["1 × (H2O taken up) on each face", "2 × (H2O taken up) on each face", "3 × (H2O taken up) on each face", "4 × (H2O taken up) on each face", "5 × (H2O taken up) on each face", "1 × (HF taken up) on each face", "3 × (HF taken up) on each face", "1 × (HCl taken up) on each face", "3 × (HCl taken up) on each face", "1 × (NH3 taken up) on each face", "3 × (NH3 taken up) on each face", "1 × (O replaced by 2 F) on each face", "2 × (O replaced by 2 F) on each face", "3 × (O replaced by 2 F) on each face", "1 × (O replaced by 2 Cl) on each face", "1 × (O replaced by NH) on each face", "3 × (O replaced by NH) on each face", "1 × (3 O replaced by 2 N) on each face", "1 × (O added as a peroxide) on each face", "3 × (O added as a peroxide) on each face"], "about": "Single points, in VASP unless another code is named, on r²SCAN+rVV10 structures that the learned potential PET-MAD searched, at 0 K with static nuclei. One-shot HSE06 is HSE06's energy and levels on r²SCAN+rVV10's orbitals, without self-consistency. It hasn't been checked against measurements. A search with twice the effort, from another seed, found a lower form, by over 0.02 J/m², in 3 of 34 films with an ending or moved ions that keep their phase. The largest gain was 0.09 J/m², or 8% of their mean surface energy. The records give the forms so found, but a film with no such start may have missed as much."}], "members": [{"member": "bare", "r²SCAN+rVV10": -0.38}, {"member": "1 × (H2O taken up) on each face", "r²SCAN+rVV10": -0.75}, {"member": "2 × (H2O taken up) on each face", "r²SCAN+rVV10": 0.21}, {"member": "3 × (H2O taken up) on each face", "r²SCAN+rVV10": 0.45}, {"member": "4 × (H2O taken up) on each face", "note": "Some of its molecules are on no cation, and its levels depend on how those are turned, so they aren't compared.", "r²SCAN+rVV10": 0.21}, {"member": "5 × (H2O taken up) on each face", "note": "Some of its molecules are on no cation, and its levels depend on how those are turned, so they aren't compared.", "r²SCAN+rVV10": -0.52}, {"member": "1 × (HF taken up) on each face", "r²SCAN+rVV10": -0.32}, {"member": "3 × (HF taken up) on each face", "r²SCAN+rVV10": 0.29}, {"member": "1 × (HCl taken up) on each face", "r²SCAN+rVV10": -0.1}, {"member": "3 × (HCl taken up) on each face", "r²SCAN+rVV10": -2.08}, {"member": "1 × (NH3 taken up) on each face", "note": "The first empty level of the film lies so near the vacuum's that it may be a state of the vacuum.", "r²SCAN+rVV10": -0.77}, {"member": "3 × (NH3 taken up) on each face", "note": "Some of its molecules are on no cation, and its levels depend on how those are turned, so they aren't compared.", "r²SCAN+rVV10": -0.01}, {"member": "1 × (O replaced by 2 F) on each face", "r²SCAN+rVV10": 0.15}, {"member": "2 × (O replaced by 2 F) on each face", "r²SCAN+rVV10": -0.35}, {"member": "3 × (O replaced by 2 F) on each face", "note": "It lies on another cut of the crystal than the one that breaks the fewest bonds, on which it ended higher or left its phase. Its cut leaves part of a rumpled layer on each face, so each of its layers here joins parts of two. Like films may lie on either cut, and a difference between them can be mainly due to that. The bare film that its change counts from lies on another cut of the crystal, so that change includes rearranging the film from one cut to the other. Its cut leaves two unlike faces.", "r²SCAN+rVV10": 1.03}, {"member": "1 × (O replaced by 2 Cl) on each face", "r²SCAN+rVV10": -0.43}, {"member": "1 × (O replaced by NH) on each face", "r²SCAN+rVV10": -0.78}, {"member": "3 × (O replaced by NH) on each face", "r²SCAN+rVV10": -0.53}, {"member": "1 × (3 O replaced by 2 N) on each face", "r²SCAN+rVV10": 0.26}, {"member": "1 × (O added as a peroxide) on each face", "r²SCAN+rVV10": 0.88}, {"member": "3 × (O added as a peroxide) on each face", "r²SCAN+rVV10": -2.47}]}, {"quantity": "the mean surface energy of its two faces, against free H2O at 0 K, in J/m²", "methods_and_checks": ["Single points, in VASP unless another code is named, on r²SCAN+rVV10 structures that the learned potential PET-MAD searched, at 0 K with static nuclei. One-shot HSE06 is HSE06's energy and levels on r²SCAN+rVV10's orbitals, without self-consistency. r²SCAN+rVV10's adsorption energies of water, with no vibrations, against 10 heats measured on oxides' powders: 39% off on average (our mark is 25%), and 10 are too large in size; the changes between them are 59% off (mark 50%), and 26 of 33 go the right way. This missed our marks. r²SCAN+rVV10's adsorption energies of water and ammonia, with no vibrations, against 6 from thermal desorption off single faces of TiO2 and MgO: 24% off on average (our mark is 25%), and 5 are too large in size; the changes between them are 40% off (mark 50%), and 6 of 6 go the right way. This met our marks. r²SCAN+rVV10's surface energies with water, against 7 measured on powders: 62% off on average (our mark is 25%), and 0 are too large in size; the changes between them are 92% off (mark 50%), and 13 of 17 go the right way. This missed our marks. A search with twice the effort, from another seed, found a lower form, by over 0.02 J/m², in 3 of 34 films with an ending or moved ions that keep their phase. The largest gain was 0.09 J/m², or 8% of their mean surface energy. The records give the forms so found, but a film with no such start may have missed as much."], "members": [{"member": "1 × (H2O taken up) on each face", "r²SCAN+rVV10": 0.999, "r²SCAN": 0.819, "PBEsol": 0.724, "LDA": 0.759, "one-shot HSE06": 0.741}, {"member": "2 × (H2O taken up) on each face", "r²SCAN+rVV10": 0.31, "r²SCAN": 0.185, "PBEsol": 0.124, "LDA": 0.039, "one-shot HSE06": 0.182}, {"member": "3 × (H2O taken up) on each face", "r²SCAN+rVV10": -0.279, "r²SCAN": -0.325, "PBEsol": -0.374, "LDA": -0.666, "one-shot HSE06": -0.216}, {"member": "4 × (H2O taken up) on each face", "note": "Some of its molecules are on no cation, and its levels depend on how those are turned, so they aren't compared.", "r²SCAN+rVV10": -0.656, "r²SCAN": -0.645, "PBEsol": -0.719, "LDA": -1.155, "one-shot HSE06": -0.469}, {"member": "5 × (H2O taken up) on each face", "note": "Some of its molecules are on no cation, and its levels depend on how those are turned, so they aren't compared.", "r²SCAN+rVV10": -0.911, "r²SCAN": -0.859, "PBEsol": -0.943, "LDA": -1.5, "one-shot HSE06": -0.635}], "agreement": {"margin": 0.02, "all methods": {"on_each_member's_sign": {"agree": 5, "disagree": 0}, "on_each_pair's_order": {"agree": 10, "disagree": 0}}, "r²SCAN against r²SCAN+rVV10": {"on_each_member's_sign": {"agree": 5, "disagree": 0}, "on_each_pair's_order": {"agree": 10, "disagree": 0}, "mean_difference": -0.0576, "mean_absolute_difference_as_percent_of_the_mean_size": 13.1, "mean_absolute_difference_in_changes_between_members_as_percent_of_their_mean_size": 12.5}, "PBEsol against r²SCAN+rVV10": {"on_each_member's_sign": {"agree": 5, "disagree": 0}, "on_each_pair's_order": {"agree": 10, "disagree": 0}, "mean_difference": -0.13, "mean_absolute_difference_as_percent_of_the_mean_size": 20.6, "mean_absolute_difference_in_changes_between_members_as_percent_of_their_mean_size": 12.7}, "LDA against r²SCAN+rVV10": {"on_each_member's_sign": {"agree": 5, "disagree": 0}, "on_each_pair's_order": {"agree": 10, "disagree": 0}, "mean_difference": -0.397, "mean_absolute_difference_as_percent_of_the_mean_size": 62.9, "mean_absolute_difference_in_changes_between_members_as_percent_of_their_mean_size": 19.3}, "one-shot HSE06 against r²SCAN+rVV10": {"on_each_member's_sign": {"agree": 5, "disagree": 0}, "on_each_pair's_order": {"agree": 10, "disagree": 0}, "mean_difference": 0.028, "mean_absolute_difference_as_percent_of_the_mean_size": 28.9, "mean_absolute_difference_in_changes_between_members_as_percent_of_their_mean_size": 28.9}}}, {"quantity": "the film's energy over the compound's usual crystal, against free H2O at 0 K, in meV per cation", "methods_and_checks": ["Single points, in VASP unless another code is named, on r²SCAN+rVV10 structures that the learned potential PET-MAD searched, at 0 K with static nuclei. One-shot HSE06 is HSE06's energy and levels on r²SCAN+rVV10's orbitals, without self-consistency. r²SCAN+rVV10's adsorption energies of water, with no vibrations, against 10 heats measured on oxides' powders: 39% off on average (our mark is 25%), and 10 are too large in size; the changes between them are 59% off (mark 50%), and 26 of 33 go the right way. This missed our marks. r²SCAN+rVV10's adsorption energies of water and ammonia, with no vibrations, against 6 from thermal desorption off single faces of TiO2 and MgO: 24% off on average (our mark is 25%), and 5 are too large in size; the changes between them are 40% off (mark 50%), and 6 of 6 go the right way. This met our marks. r²SCAN+rVV10's surface energies with water, against 7 measured on powders: 62% off on average (our mark is 25%), and 0 are too large in size; the changes between them are 92% off (mark 50%), and 13 of 17 go the right way. This missed our marks. A search with twice the effort, from another seed, found a lower form, by over 0.02 J/m², in 3 of 34 films with an ending or moved ions that keep their phase. The largest gain was 0.09 J/m², or 8% of their mean surface energy. The records give the forms so found, but a film with no such start may have missed as much."], "members": [{"member": "1 × (H2O taken up) on each face", "r²SCAN+rVV10": 295.3, "r²SCAN": 242.1, "PBEsol": 214.0, "LDA": 224.2, "one-shot HSE06": 219.0}, {"member": "2 × (H2O taken up) on each face", "r²SCAN+rVV10": 91.6, "r²SCAN": 54.8, "PBEsol": 36.7, "LDA": 11.5, "one-shot HSE06": 53.9}, {"member": "3 × (H2O taken up) on each face", "r²SCAN+rVV10": -82.4, "r²SCAN": -96.1, "PBEsol": -110.5, "LDA": -196.9, "one-shot HSE06": -63.8}, {"member": "4 × (H2O taken up) on each face", "note": "Some of its molecules are on no cation, and its levels depend on how those are turned, so they aren't compared.", "r²SCAN+rVV10": -193.7, "r²SCAN": -190.5, "PBEsol": -212.4, "LDA": -341.1, "one-shot HSE06": -138.5}, {"member": "5 × (H2O taken up) on each face", "note": "Some of its molecules are on no cation, and its levels depend on how those are turned, so they aren't compared.", "r²SCAN+rVV10": -269.3, "r²SCAN": -253.9, "PBEsol": -278.5, "LDA": -443.2, "one-shot HSE06": -187.6}], "agreement": {"margin": 3.0, "all methods": {"on_each_member's_sign": {"agree": 5, "disagree": 0}, "on_each_pair's_order": {"agree": 10, "disagree": 0}}, "r²SCAN against r²SCAN+rVV10": {"on_each_member's_sign": {"agree": 5, "disagree": 0}, "on_each_pair's_order": {"agree": 10, "disagree": 0}, "mean_difference": -17.0, "mean_absolute_difference_as_percent_of_the_mean_size": 13.1, "mean_absolute_difference_in_changes_between_members_as_percent_of_their_mean_size": 12.5}, "PBEsol against r²SCAN+rVV10": {"on_each_member's_sign": {"agree": 5, "disagree": 0}, "on_each_pair's_order": {"agree": 10, "disagree": 0}, "mean_difference": -38.4, "mean_absolute_difference_as_percent_of_the_mean_size": 20.6, "mean_absolute_difference_in_changes_between_members_as_percent_of_their_mean_size": 12.8}, "LDA against r²SCAN+rVV10": {"on_each_member's_sign": {"agree": 5, "disagree": 0}, "on_each_pair's_order": {"agree": 10, "disagree": 0}, "mean_difference": -117.0, "mean_absolute_difference_as_percent_of_the_mean_size": 63.0, "mean_absolute_difference_in_changes_between_members_as_percent_of_their_mean_size": 19.3}, "one-shot HSE06 against r²SCAN+rVV10": {"on_each_member's_sign": {"agree": 5, "disagree": 0}, "on_each_pair's_order": {"agree": 10, "disagree": 0}, "mean_difference": 8.3, "mean_absolute_difference_as_percent_of_the_mean_size": 28.9, "mean_absolute_difference_in_changes_between_members_as_percent_of_their_mean_size": 28.9}}}, {"quantity": "the energy of the change from the bare film, against free H2O at 0 K, in eV for each (H2O taken up)", "methods_and_checks": ["Single points, in VASP unless another code is named, on r²SCAN+rVV10 structures that the learned potential PET-MAD searched, at 0 K with static nuclei. One-shot HSE06 is HSE06's energy and levels on r²SCAN+rVV10's orbitals, without self-consistency. r²SCAN+rVV10's adsorption energies of water, with no vibrations, against 10 heats measured on oxides' powders: 39% off on average (our mark is 25%), and 10 are too large in size; the changes between them are 59% off (mark 50%), and 26 of 33 go the right way. This missed our marks. r²SCAN+rVV10's adsorption energies of water and ammonia, with no vibrations, against 6 from thermal desorption off single faces of TiO2 and MgO: 24% off on average (our mark is 25%), and 5 are too large in size; the changes between them are 40% off (mark 50%), and 6 of 6 go the right way. This met our marks. r²SCAN+rVV10's surface energies with water, against 7 measured on powders: 62% off on average (our mark is 25%), and 0 are too large in size; the changes between them are 92% off (mark 50%), and 13 of 17 go the right way. This missed our marks. A search with twice the effort, from another seed, found a lower form, by over 0.02 J/m², in 3 of 34 films with an ending or moved ions that keep their phase. The largest gain was 0.09 J/m², or 8% of their mean surface energy. The records give the forms so found, but a film with no such start may have missed as much."], "members": [{"member": "1 × (H2O taken up) on each face", "r²SCAN+rVV10": -2.13, "r²SCAN": -1.993, "PBEsol": -1.904, "LDA": -2.27, "one-shot HSE06": -1.831}, {"member": "2 × (H2O taken up) on each face", "r²SCAN+rVV10": -1.88, "r²SCAN": -1.746, "PBEsol": -1.662, "LDA": -1.986, "one-shot HSE06": -1.576}, {"member": "3 × (H2O taken up) on each face", "r²SCAN+rVV10": -1.717, "r²SCAN": -1.566, "PBEsol": -1.5, "LDA": -1.88, "one-shot HSE06": -1.364}, {"member": "4 × (H2O taken up) on each face", "note": "Some of its molecules are on no cation, and its levels depend on how those are turned, so they aren't compared.", "r²SCAN+rVV10": -1.511, "r²SCAN": -1.364, "PBEsol": -1.329, "LDA": -1.698, "one-shot HSE06": -1.173}, {"member": "5 × (H2O taken up) on each face", "note": "Some of its molecules are on no cation, and its levels depend on how those are turned, so they aren't compared.", "r²SCAN+rVV10": -1.329, "r²SCAN": -1.192, "PBEsol": -1.169, "LDA": -1.522, "one-shot HSE06": -1.017}], "agreement": {"margin": 0.03, "all methods": {"on_each_member's_sign": {"agree": 5, "disagree": 0}, "on_each_pair's_order": {"agree": 10, "disagree": 0}}, "r²SCAN against r²SCAN+rVV10": {"on_each_member's_sign": {"agree": 5, "disagree": 0}, "on_each_pair's_order": {"agree": 10, "disagree": 0}, "mean_difference": 0.141, "mean_absolute_difference_as_percent_of_the_mean_size": 8.2, "mean_absolute_difference_in_changes_between_members_as_percent_of_their_mean_size": 2.2}, "PBEsol against r²SCAN+rVV10": {"on_each_member's_sign": {"agree": 5, "disagree": 0}, "on_each_pair's_order": {"agree": 10, "disagree": 0}, "mean_difference": 0.201, "mean_absolute_difference_as_percent_of_the_mean_size": 11.7, "mean_absolute_difference_in_changes_between_members_as_percent_of_their_mean_size": 8.5}, "LDA against r²SCAN+rVV10": {"on_each_member's_sign": {"agree": 5, "disagree": 0}, "on_each_pair's_order": {"agree": 10, "disagree": 0}, "mean_difference": -0.158, "mean_absolute_difference_as_percent_of_the_mean_size": 9.2, "mean_absolute_difference_in_changes_between_members_as_percent_of_their_mean_size": 11.2}, "one-shot HSE06 against r²SCAN+rVV10": {"on_each_member's_sign": {"agree": 5, "disagree": 0}, "on_each_pair's_order": {"agree": 10, "disagree": 0}, "mean_difference": 0.321, "mean_absolute_difference_as_percent_of_the_mean_size": 18.7, "mean_absolute_difference_in_changes_between_members_as_percent_of_their_mean_size": 7.2}}}, {"quantity": "the mean surface energy of its two faces, against free HF at 0 K, in J/m²", "methods_and_checks": ["Single points, in VASP unless another code is named, on r²SCAN+rVV10 structures that the learned potential PET-MAD searched, at 0 K with static nuclei. One-shot HSE06 is HSE06's energy and levels on r²SCAN+rVV10's orbitals, without self-consistency. It hasn't been checked against measurements. A search with twice the effort, from another seed, found a lower form, by over 0.02 J/m², in 3 of 34 films with an ending or moved ions that keep their phase. The largest gain was 0.09 J/m², or 8% of their mean surface energy. The records give the forms so found, but a film with no such start may have missed as much."], "members": [{"member": "1 × (HF taken up) on each face", "r²SCAN+rVV10": 0.774, "r²SCAN": 0.572, "PBEsol": 0.525, "LDA": 0.615, "one-shot HSE06": 0.486}, {"member": "3 × (HF taken up) on each face", "r²SCAN+rVV10": -0.874, "r²SCAN": -0.973, "PBEsol": -0.901, "LDA": -1.112, "one-shot HSE06": -0.86}], "agreement": {"margin": 0.02, "all methods": {"on_each_member's_sign": {"agree": 2, "disagree": 0}, "on_each_pair's_order": {"agree": 1, "disagree": 0}}, "r²SCAN against r²SCAN+rVV10": {"on_each_member's_sign": {"agree": 2, "disagree": 0}, "on_each_pair's_order": {"agree": 1, "disagree": 0}, "mean_difference": -0.151, "mean_absolute_difference_as_percent_of_the_mean_size": 18.3, "mean_absolute_difference_in_changes_between_members_as_percent_of_their_mean_size": 6.3}, "PBEsol against r²SCAN+rVV10": {"on_each_member's_sign": {"agree": 2, "disagree": 0}, "on_each_pair's_order": {"agree": 1, "disagree": 0}, "mean_difference": -0.138, "mean_absolute_difference_as_percent_of_the_mean_size": 16.7, "mean_absolute_difference_in_changes_between_members_as_percent_of_their_mean_size": 13.5}, "LDA against r²SCAN+rVV10": {"on_each_member's_sign": {"agree": 2, "disagree": 0}, "on_each_pair's_order": {"agree": 1, "disagree": 0}, "mean_difference": -0.199, "mean_absolute_difference_as_percent_of_the_mean_size": 24.1, "mean_absolute_difference_in_changes_between_members_as_percent_of_their_mean_size": 4.8}, "one-shot HSE06 against r²SCAN+rVV10": {"on_each_member's_sign": {"agree": 2, "disagree": 0}, "on_each_pair's_order": {"agree": 1, "disagree": 0}, "mean_difference": -0.137, "mean_absolute_difference_as_percent_of_the_mean_size": 18.3, "mean_absolute_difference_in_changes_between_members_as_percent_of_their_mean_size": 18.3}}}, {"quantity": "the film's energy over the compound's usual crystal, against free HF at 0 K, in meV per cation", "methods_and_checks": ["Single points, in VASP unless another code is named, on r²SCAN+rVV10 structures that the learned potential PET-MAD searched, at 0 K with static nuclei. One-shot HSE06 is HSE06's energy and levels on r²SCAN+rVV10's orbitals, without self-consistency. It hasn't been checked against measurements. A search with twice the effort, from another seed, found a lower form, by over 0.02 J/m², in 3 of 34 films with an ending or moved ions that keep their phase. The largest gain was 0.09 J/m², or 8% of their mean surface energy. The records give the forms so found, but a film with no such start may have missed as much."], "members": [{"member": "1 × (HF taken up) on each face", "r²SCAN+rVV10": 228.8, "r²SCAN": 169.1, "PBEsol": 155.2, "LDA": 181.6, "one-shot HSE06": 143.7}, {"member": "3 × (HF taken up) on each face", "r²SCAN+rVV10": -258.4, "r²SCAN": -287.6, "PBEsol": -266.1, "LDA": -328.7, "one-shot HSE06": -254.1}], "agreement": {"margin": 3.0, "all methods": {"on_each_member's_sign": {"agree": 2, "disagree": 0}, "on_each_pair's_order": {"agree": 1, "disagree": 0}}, "r²SCAN against r²SCAN+rVV10": {"on_each_member's_sign": {"agree": 2, "disagree": 0}, "on_each_pair's_order": {"agree": 1, "disagree": 0}, "mean_difference": -44.5, "mean_absolute_difference_as_percent_of_the_mean_size": 18.2, "mean_absolute_difference_in_changes_between_members_as_percent_of_their_mean_size": 6.3}, "PBEsol against r²SCAN+rVV10": {"on_each_member's_sign": {"agree": 2, "disagree": 0}, "on_each_pair's_order": {"agree": 1, "disagree": 0}, "mean_difference": -40.7, "mean_absolute_difference_as_percent_of_the_mean_size": 16.7, "mean_absolute_difference_in_changes_between_members_as_percent_of_their_mean_size": 13.5}, "LDA against r²SCAN+rVV10": {"on_each_member's_sign": {"agree": 2, "disagree": 0}, "on_each_pair's_order": {"agree": 1, "disagree": 0}, "mean_difference": -58.8, "mean_absolute_difference_as_percent_of_the_mean_size": 24.1, "mean_absolute_difference_in_changes_between_members_as_percent_of_their_mean_size": 4.7}, "one-shot HSE06 against r²SCAN+rVV10": {"on_each_member's_sign": {"agree": 2, "disagree": 0}, "on_each_pair's_order": {"agree": 1, "disagree": 0}, "mean_difference": -40.4, "mean_absolute_difference_as_percent_of_the_mean_size": 18.3, "mean_absolute_difference_in_changes_between_members_as_percent_of_their_mean_size": 18.3}}}, {"quantity": "the energy of the change from the bare film, against free HF at 0 K, in eV for each (HF taken up)", "methods_and_checks": ["Single points, in VASP unless another code is named, on r²SCAN+rVV10 structures that the learned potential PET-MAD searched, at 0 K with static nuclei. One-shot HSE06 is HSE06's energy and levels on r²SCAN+rVV10's orbitals, without self-consistency. It hasn't been checked against measurements. A search with twice the effort, from another seed, found a lower form, by over 0.02 J/m², in 3 of 34 films with an ending or moved ions that keep their phase. The largest gain was 0.09 J/m², or 8% of their mean surface energy. The records give the forms so found, but a film with no such start may have missed as much."], "members": [{"member": "1 × (HF taken up) on each face", "r²SCAN+rVV10": -2.662, "r²SCAN": -2.577, "PBEsol": -2.375, "LDA": -2.61, "one-shot HSE06": -2.433}, {"member": "3 × (HF taken up) on each face", "r²SCAN+rVV10": -2.186, "r²SCAN": -2.077, "PBEsol": -1.915, "LDA": -2.231, "one-shot HSE06": -1.872}], "agreement": {"margin": 0.03, "all methods": {"on_each_member's_sign": {"agree": 2, "disagree": 0}, "on_each_pair's_order": {"agree": 1, "disagree": 0}}, "r²SCAN against r²SCAN+rVV10": {"on_each_member's_sign": {"agree": 2, "disagree": 0}, "on_each_pair's_order": {"agree": 1, "disagree": 0}, "mean_difference": 0.097, "mean_absolute_difference_as_percent_of_the_mean_size": 4.0, "mean_absolute_difference_in_changes_between_members_as_percent_of_their_mean_size": 5.0}, "PBEsol against r²SCAN+rVV10": {"on_each_member's_sign": {"agree": 2, "disagree": 0}, "on_each_pair's_order": {"agree": 1, "disagree": 0}, "mean_difference": 0.279, "mean_absolute_difference_as_percent_of_the_mean_size": 11.5, "mean_absolute_difference_in_changes_between_members_as_percent_of_their_mean_size": 3.4}, "LDA against r²SCAN+rVV10": {"on_each_member's_sign": {"agree": 2, "disagree": 0}, "on_each_pair's_order": {"agree": 1, "disagree": 0}, "mean_difference": 0.0035, "mean_absolute_difference_as_percent_of_the_mean_size": 2.0, "mean_absolute_difference_in_changes_between_members_as_percent_of_their_mean_size": 20.4}, "one-shot HSE06 against r²SCAN+rVV10": {"on_each_member's_sign": {"agree": 2, "disagree": 0}, "on_each_pair's_order": {"agree": 1, "disagree": 0}, "mean_difference": 0.271, "mean_absolute_difference_as_percent_of_the_mean_size": 11.2, "mean_absolute_difference_in_changes_between_members_as_percent_of_their_mean_size": 17.9}}}, {"quantity": "the mean surface energy of its two faces, against free HCl at 0 K, in J/m²", "methods_and_checks": ["Single points, in VASP unless another code is named, on r²SCAN+rVV10 structures that the learned potential PET-MAD searched, at 0 K with static nuclei. One-shot HSE06 is HSE06's energy and levels on r²SCAN+rVV10's orbitals, without self-consistency. It hasn't been checked against measurements. A search with twice the effort, from another seed, found a lower form, by over 0.02 J/m², in 3 of 34 films with an ending or moved ions that keep their phase. The largest gain was 0.09 J/m², or 8% of their mean surface energy. The records give the forms so found, but a film with no such start may have missed as much."], "members": [{"member": "1 × (HCl taken up) on each face", "r²SCAN+rVV10": 0.805, "r²SCAN": 0.631, "PBEsol": 0.58, "LDA": 0.667, "one-shot HSE06": 0.531}, {"member": "3 × (HCl taken up) on each face", "r²SCAN+rVV10": -0.177, "r²SCAN": -0.152, "PBEsol": -0.239, "LDA": -0.512, "one-shot HSE06": -0.093}], "agreement": {"margin": 0.02, "all methods": {"on_each_member's_sign": {"agree": 2, "disagree": 0}, "on_each_pair's_order": {"agree": 1, "disagree": 0}}, "r²SCAN against r²SCAN+rVV10": {"on_each_member's_sign": {"agree": 2, "disagree": 0}, "on_each_pair's_order": {"agree": 1, "disagree": 0}, "mean_difference": -0.0745, "mean_absolute_difference_as_percent_of_the_mean_size": 20.3, "mean_absolute_difference_in_changes_between_members_as_percent_of_their_mean_size": 20.3}, "PBEsol against r²SCAN+rVV10": {"on_each_member's_sign": {"agree": 2, "disagree": 0}, "on_each_pair's_order": {"agree": 1, "disagree": 0}, "mean_difference": -0.144, "mean_absolute_difference_as_percent_of_the_mean_size": 29.2, "mean_absolute_difference_in_changes_between_members_as_percent_of_their_mean_size": 16.6}, "LDA against r²SCAN+rVV10": {"on_each_member's_sign": {"agree": 2, "disagree": 0}, "on_each_pair's_order": {"agree": 1, "disagree": 0}, "mean_difference": -0.237, "mean_absolute_difference_as_percent_of_the_mean_size": 48.2, "mean_absolute_difference_in_changes_between_members_as_percent_of_their_mean_size": 20.1}, "one-shot HSE06 against r²SCAN+rVV10": {"on_each_member's_sign": {"agree": 2, "disagree": 0}, "on_each_pair's_order": {"agree": 1, "disagree": 0}, "mean_difference": -0.095, "mean_absolute_difference_as_percent_of_the_mean_size": 36.5, "mean_absolute_difference_in_changes_between_members_as_percent_of_their_mean_size": 36.5}}}, {"quantity": "the film's energy over the compound's usual crystal, against free HCl at 0 K, in meV per cation", "methods_and_checks": ["Single points, in VASP unless another code is named, on r²SCAN+rVV10 structures that the learned potential PET-MAD searched, at 0 K with static nuclei. One-shot HSE06 is HSE06's energy and levels on r²SCAN+rVV10's orbitals, without self-consistency. It hasn't been checked against measurements. A search with twice the effort, from another seed, found a lower form, by over 0.02 J/m², in 3 of 34 films with an ending or moved ions that keep their phase. The largest gain was 0.09 J/m², or 8% of their mean surface energy. The records give the forms so found, but a film with no such start may have missed as much."], "members": [{"member": "1 × (HCl taken up) on each face", "r²SCAN+rVV10": 237.9, "r²SCAN": 186.6, "PBEsol": 171.5, "LDA": 197.1, "one-shot HSE06": 157.0}, {"member": "3 × (HCl taken up) on each face", "r²SCAN+rVV10": -52.4, "r²SCAN": -44.8, "PBEsol": -70.7, "LDA": -151.4, "one-shot HSE06": -27.4}], "agreement": {"margin": 3.0, "all methods": {"on_each_member's_sign": {"agree": 2, "disagree": 0}, "on_each_pair's_order": {"agree": 1, "disagree": 0}}, "r²SCAN against r²SCAN+rVV10": {"on_each_member's_sign": {"agree": 2, "disagree": 0}, "on_each_pair's_order": {"agree": 1, "disagree": 0}, "mean_difference": -21.9, "mean_absolute_difference_as_percent_of_the_mean_size": 20.3, "mean_absolute_difference_in_changes_between_members_as_percent_of_their_mean_size": 20.3}, "PBEsol against r²SCAN+rVV10": {"on_each_member's_sign": {"agree": 2, "disagree": 0}, "on_each_pair's_order": {"agree": 1, "disagree": 0}, "mean_difference": -42.4, "mean_absolute_difference_as_percent_of_the_mean_size": 29.2, "mean_absolute_difference_in_changes_between_members_as_percent_of_their_mean_size": 16.6}, "LDA against r²SCAN+rVV10": {"on_each_member's_sign": {"agree": 2, "disagree": 0}, "on_each_pair's_order": {"agree": 1, "disagree": 0}, "mean_difference": -69.9, "mean_absolute_difference_as_percent_of_the_mean_size": 48.2, "mean_absolute_difference_in_changes_between_members_as_percent_of_their_mean_size": 20.0}, "one-shot HSE06 against r²SCAN+rVV10": {"on_each_member's_sign": {"agree": 2, "disagree": 0}, "on_each_pair's_order": {"agree": 1, "disagree": 0}, "mean_difference": -28.0, "mean_absolute_difference_as_percent_of_the_mean_size": 36.5, "mean_absolute_difference_in_changes_between_members_as_percent_of_their_mean_size": 36.5}}}, {"quantity": "the energy of the change from the bare film, against free HCl at 0 K, in eV for each (HCl taken up)", "methods_and_checks": ["Single points, in VASP unless another code is named, on r²SCAN+rVV10 structures that the learned potential PET-MAD searched, at 0 K with static nuclei. One-shot HSE06 is HSE06's energy and levels on r²SCAN+rVV10's orbitals, without self-consistency. It hasn't been checked against measurements. A search with twice the effort, from another seed, found a lower form, by over 0.02 J/m², in 3 of 34 films with an ending or moved ions that keep their phase. The largest gain was 0.09 J/m², or 8% of their mean surface energy. The records give the forms so found, but a film with no such start may have missed as much."], "members": [{"member": "1 × (HCl taken up) on each face", "r²SCAN+rVV10": -2.589, "r²SCAN": -2.438, "PBEsol": -2.245, "LDA": -2.487, "one-shot HSE06": -2.327}, {"member": "3 × (HCl taken up) on each face", "r²SCAN+rVV10": -1.637, "r²SCAN": -1.43, "PBEsol": -1.394, "LDA": -1.758, "one-shot HSE06": -1.267}], "agreement": {"margin": 0.03, "all methods": {"on_each_member's_sign": {"agree": 2, "disagree": 0}, "on_each_pair's_order": {"agree": 1, "disagree": 0}}, "r²SCAN against r²SCAN+rVV10": {"on_each_member's_sign": {"agree": 2, "disagree": 0}, "on_each_pair's_order": {"agree": 1, "disagree": 0}, "mean_difference": 0.179, "mean_absolute_difference_as_percent_of_the_mean_size": 8.5, "mean_absolute_difference_in_changes_between_members_as_percent_of_their_mean_size": 5.9}, "PBEsol against r²SCAN+rVV10": {"on_each_member's_sign": {"agree": 2, "disagree": 0}, "on_each_pair's_order": {"agree": 1, "disagree": 0}, "mean_difference": 0.293, "mean_absolute_difference_as_percent_of_the_mean_size": 13.9, "mean_absolute_difference_in_changes_between_members_as_percent_of_their_mean_size": 10.6}, "LDA against r²SCAN+rVV10": {"on_each_member's_sign": {"agree": 2, "disagree": 0}, "on_each_pair's_order": {"agree": 1, "disagree": 0}, "mean_difference": -0.0095, "mean_absolute_difference_as_percent_of_the_mean_size": 5.3, "mean_absolute_difference_in_changes_between_members_as_percent_of_their_mean_size": 23.4}, "one-shot HSE06 against r²SCAN+rVV10": {"on_each_member's_sign": {"agree": 2, "disagree": 0}, "on_each_pair's_order": {"agree": 1, "disagree": 0}, "mean_difference": 0.316, "mean_absolute_difference_as_percent_of_the_mean_size": 15.0, "mean_absolute_difference_in_changes_between_members_as_percent_of_their_mean_size": 11.3}}}, {"quantity": "the mean surface energy of its two faces, against free NH3 at 0 K, in J/m²", "methods_and_checks": ["Single points, in VASP unless another code is named, on r²SCAN+rVV10 structures that the learned potential PET-MAD searched, at 0 K with static nuclei. One-shot HSE06 is HSE06's energy and levels on r²SCAN+rVV10's orbitals, without self-consistency. r²SCAN+rVV10's adsorption energies of water, with no vibrations, against 10 heats measured on oxides' powders: 39% off on average (our mark is 25%), and 10 are too large in size; the changes between them are 59% off (mark 50%), and 26 of 33 go the right way. This missed our marks. r²SCAN+rVV10's adsorption energies of water and ammonia, with no vibrations, against 6 from thermal desorption off single faces of TiO2 and MgO: 24% off on average (our mark is 25%), and 5 are too large in size; the changes between them are 40% off (mark 50%), and 6 of 6 go the right way. This met our marks. r²SCAN+rVV10's surface energies with water, against 7 measured on powders: 62% off on average (our mark is 25%), and 0 are too large in size; the changes between them are 92% off (mark 50%), and 13 of 17 go the right way. This missed our marks. A search with twice the effort, from another seed, found a lower form, by over 0.02 J/m², in 3 of 34 films with an ending or moved ions that keep their phase. The largest gain was 0.09 J/m², or 8% of their mean surface energy. The records give the forms so found, but a film with no such start may have missed as much."], "members": [{"member": "1 × (NH3 taken up) on each face", "note": "The first empty level of the film lies so near the vacuum's that it may be a state of the vacuum.", "r²SCAN+rVV10": 1.194, "r²SCAN": 1.026, "PBEsol": 0.884, "LDA": 0.918, "one-shot HSE06": 0.944}, {"member": "3 × (NH3 taken up) on each face", "note": "Some of its molecules are on no cation, and its levels depend on how those are turned, so they aren't compared.", "r²SCAN+rVV10": 0.353, "r²SCAN": 0.317, "PBEsol": 0.211, "LDA": 0.012, "one-shot HSE06": 0.344}], "agreement": {"margin": 0.02, "all methods": {"on_each_member's_sign": {"agree": 1, "disagree": 0, "too_close_to_tell": 1}, "on_each_pair's_order": {"agree": 1, "disagree": 0}}, "r²SCAN against r²SCAN+rVV10": {"on_each_member's_sign": {"agree": 2, "disagree": 0}, "on_each_pair's_order": {"agree": 1, "disagree": 0}, "mean_difference": -0.102, "mean_absolute_difference_as_percent_of_the_mean_size": 13.2, "mean_absolute_difference_in_changes_between_members_as_percent_of_their_mean_size": 15.7}, "PBEsol against r²SCAN+rVV10": {"on_each_member's_sign": {"agree": 2, "disagree": 0}, "on_each_pair's_order": {"agree": 1, "disagree": 0}, "mean_difference": -0.226, "mean_absolute_difference_as_percent_of_the_mean_size": 29.2, "mean_absolute_difference_in_changes_between_members_as_percent_of_their_mean_size": 20.0}, "LDA against r²SCAN+rVV10": {"on_each_member's_sign": {"agree": 1, "disagree": 0, "too_close_to_tell": 1}, "on_each_pair's_order": {"agree": 1, "disagree": 0}, "mean_difference": -0.308, "mean_absolute_difference_as_percent_of_the_mean_size": 39.9, "mean_absolute_difference_in_changes_between_members_as_percent_of_their_mean_size": 7.7}, "one-shot HSE06 against r²SCAN+rVV10": {"on_each_member's_sign": {"agree": 2, "disagree": 0}, "on_each_pair's_order": {"agree": 1, "disagree": 0}, "mean_difference": -0.13, "mean_absolute_difference_as_percent_of_the_mean_size": 16.7, "mean_absolute_difference_in_changes_between_members_as_percent_of_their_mean_size": 28.7}}}, {"quantity": "the film's energy over the compound's usual crystal, against free NH3 at 0 K, in meV per cation", "methods_and_checks": ["Single points, in VASP unless another code is named, on r²SCAN+rVV10 structures that the learned potential PET-MAD searched, at 0 K with static nuclei. One-shot HSE06 is HSE06's energy and levels on r²SCAN+rVV10's orbitals, without self-consistency. r²SCAN+rVV10's adsorption energies of water, with no vibrations, against 10 heats measured on oxides' powders: 39% off on average (our mark is 25%), and 10 are too large in size; the changes between them are 59% off (mark 50%), and 26 of 33 go the right way. This missed our marks. r²SCAN+rVV10's adsorption energies of water and ammonia, with no vibrations, against 6 from thermal desorption off single faces of TiO2 and MgO: 24% off on average (our mark is 25%), and 5 are too large in size; the changes between them are 40% off (mark 50%), and 6 of 6 go the right way. This met our marks. r²SCAN+rVV10's surface energies with water, against 7 measured on powders: 62% off on average (our mark is 25%), and 0 are too large in size; the changes between them are 92% off (mark 50%), and 13 of 17 go the right way. This missed our marks. A search with twice the effort, from another seed, found a lower form, by over 0.02 J/m², in 3 of 34 films with an ending or moved ions that keep their phase. The largest gain was 0.09 J/m², or 8% of their mean surface energy. The records give the forms so found, but a film with no such start may have missed as much."], "members": [{"member": "1 × (NH3 taken up) on each face", "note": "The first empty level of the film lies so near the vacuum's that it may be a state of the vacuum.", "r²SCAN+rVV10": 352.9, "r²SCAN": 303.1, "PBEsol": 261.1, "LDA": 271.2, "one-shot HSE06": 279.0}, {"member": "3 × (NH3 taken up) on each face", "note": "Some of its molecules are on no cation, and its levels depend on how those are turned, so they aren't compared.", "r²SCAN+rVV10": 104.4, "r²SCAN": 93.7, "PBEsol": 62.4, "LDA": 3.5, "one-shot HSE06": 101.7}], "agreement": {"margin": 3.0, "all methods": {"on_each_member's_sign": {"agree": 2, "disagree": 0}, "on_each_pair's_order": {"agree": 1, "disagree": 0}}, "r²SCAN against r²SCAN+rVV10": {"on_each_member's_sign": {"agree": 2, "disagree": 0}, "on_each_pair's_order": {"agree": 1, "disagree": 0}, "mean_difference": -30.2, "mean_absolute_difference_as_percent_of_the_mean_size": 13.2, "mean_absolute_difference_in_changes_between_members_as_percent_of_their_mean_size": 15.7}, "PBEsol against r²SCAN+rVV10": {"on_each_member's_sign": {"agree": 2, "disagree": 0}, "on_each_pair's_order": {"agree": 1, "disagree": 0}, "mean_difference": -66.9, "mean_absolute_difference_as_percent_of_the_mean_size": 29.3, "mean_absolute_difference_in_changes_between_members_as_percent_of_their_mean_size": 20.0}, "LDA against r²SCAN+rVV10": {"on_each_member's_sign": {"agree": 2, "disagree": 0}, "on_each_pair's_order": {"agree": 1, "disagree": 0}, "mean_difference": -91.3, "mean_absolute_difference_as_percent_of_the_mean_size": 39.9, "mean_absolute_difference_in_changes_between_members_as_percent_of_their_mean_size": 7.7}, "one-shot HSE06 against r²SCAN+rVV10": {"on_each_member's_sign": {"agree": 2, "disagree": 0}, "on_each_pair's_order": {"agree": 1, "disagree": 0}, "mean_difference": -38.3, "mean_absolute_difference_as_percent_of_the_mean_size": 16.8, "mean_absolute_difference_in_changes_between_members_as_percent_of_their_mean_size": 28.7}}}, {"quantity": "the energy of the change from the bare film, against free NH3 at 0 K, in eV for each (NH3 taken up)", "methods_and_checks": ["Single points, in VASP unless another code is named, on r²SCAN+rVV10 structures that the learned potential PET-MAD searched, at 0 K with static nuclei. One-shot HSE06 is HSE06's energy and levels on r²SCAN+rVV10's orbitals, without self-consistency. r²SCAN+rVV10's adsorption energies of water, with no vibrations, against 10 heats measured on oxides' powders: 39% off on average (our mark is 25%), and 10 are too large in size; the changes between them are 59% off (mark 50%), and 26 of 33 go the right way. This missed our marks. r²SCAN+rVV10's adsorption energies of water and ammonia, with no vibrations, against 6 from thermal desorption off single faces of TiO2 and MgO: 24% off on average (our mark is 25%), and 5 are too large in size; the changes between them are 40% off (mark 50%), and 6 of 6 go the right way. This met our marks. r²SCAN+rVV10's surface energies with water, against 7 measured on powders: 62% off on average (our mark is 25%), and 0 are too large in size; the changes between them are 92% off (mark 50%), and 13 of 17 go the right way. This missed our marks. A search with twice the effort, from another seed, found a lower form, by over 0.02 J/m², in 3 of 34 films with an ending or moved ions that keep their phase. The largest gain was 0.09 J/m², or 8% of their mean surface energy. The records give the forms so found, but a film with no such start may have missed as much."], "members": [{"member": "1 × (NH3 taken up) on each face", "note": "The first empty level of the film lies so near the vacuum's that it may be a state of the vacuum.", "r²SCAN+rVV10": -1.669, "r²SCAN": -1.505, "PBEsol": -1.528, "LDA": -1.894, "one-shot HSE06": -1.351}, {"member": "3 × (NH3 taken up) on each face", "note": "Some of its molecules are on no cation, and its levels depend on how those are turned, so they aren't compared.", "r²SCAN+rVV10": -1.219, "r²SCAN": -1.06, "PBEsol": -1.039, "LDA": -1.345, "one-shot HSE06": -0.923}], "agreement": {"margin": 0.03, "all methods": {"on_each_member's_sign": {"agree": 2, "disagree": 0}, "on_each_pair's_order": {"agree": 1, "disagree": 0}}, "r²SCAN against r²SCAN+rVV10": {"on_each_member's_sign": {"agree": 2, "disagree": 0}, "on_each_pair's_order": {"agree": 1, "disagree": 0}, "mean_difference": 0.162, "mean_absolute_difference_as_percent_of_the_mean_size": 11.2, "mean_absolute_difference_in_changes_between_members_as_percent_of_their_mean_size": 1.1}, "PBEsol against r²SCAN+rVV10": {"on_each_member's_sign": {"agree": 2, "disagree": 0}, "on_each_pair's_order": {"agree": 1, "disagree": 0}, "mean_difference": 0.161, "mean_absolute_difference_as_percent_of_the_mean_size": 11.1, "mean_absolute_difference_in_changes_between_members_as_percent_of_their_mean_size": 8.7}, "LDA against r²SCAN+rVV10": {"on_each_member's_sign": {"agree": 2, "disagree": 0}, "on_each_pair's_order": {"agree": 1, "disagree": 0}, "mean_difference": -0.175, "mean_absolute_difference_as_percent_of_the_mean_size": 12.2, "mean_absolute_difference_in_changes_between_members_as_percent_of_their_mean_size": 22.0}, "one-shot HSE06 against r²SCAN+rVV10": {"on_each_member's_sign": {"agree": 2, "disagree": 0}, "on_each_pair's_order": {"agree": 1, "disagree": 0}, "mean_difference": 0.307, "mean_absolute_difference_as_percent_of_the_mean_size": 21.3, "mean_absolute_difference_in_changes_between_members_as_percent_of_their_mean_size": 4.9}}}, {"quantity": "the mean surface energy of its two faces, against free HF and H2O at 0 K, in J/m²", "methods_and_checks": ["Single points, in VASP unless another code is named, on r²SCAN+rVV10 structures that the learned potential PET-MAD searched, at 0 K with static nuclei. One-shot HSE06 is HSE06's energy and levels on r²SCAN+rVV10's orbitals, without self-consistency. It hasn't been checked against measurements. A search with twice the effort, from another seed, found a lower form, by over 0.02 J/m², in 3 of 34 films with an ending or moved ions that keep their phase. The largest gain was 0.09 J/m², or 8% of their mean surface energy. The records give the forms so found, but a film with no such start may have missed as much."], "members": [{"member": "1 × (O replaced by 2 F) on each face", "r²SCAN+rVV10": 0.64, "r²SCAN": 0.419, "PBEsol": 0.402, "LDA": 0.522, "one-shot HSE06": 0.342}, {"member": "2 × (O replaced by 2 F) on each face", "r²SCAN+rVV10": -0.168, "r²SCAN": -0.359, "PBEsol": -0.27, "LDA": -0.248, "one-shot HSE06": -0.335}, {"member": "3 × (O replaced by 2 F) on each face", "note": "It lies on another cut of the crystal than the one that breaks the fewest bonds, on which it ended higher or left its phase. Its cut leaves part of a rumpled layer on each face, so each of its layers here joins parts of two. Like films may lie on either cut, and a difference between them can be mainly due to that. The bare film that its change counts from lies on another cut of the crystal, so that change includes rearranging the film from one cut to the other. Its cut leaves two unlike faces.", "r²SCAN+rVV10": -0.818, "r²SCAN": -0.99, "PBEsol": -0.789, "LDA": -0.871, "one-shot HSE06": -0.863}], "agreement": {"margin": 0.02, "all methods": {"on_each_member's_sign": {"agree": 3, "disagree": 0}, "on_each_pair's_order": {"agree": 3, "disagree": 0}}, "r²SCAN against r²SCAN+rVV10": {"on_each_member's_sign": {"agree": 3, "disagree": 0}, "on_each_pair's_order": {"agree": 3, "disagree": 0}, "mean_difference": -0.195, "mean_absolute_difference_as_percent_of_the_mean_size": 35.9, "mean_absolute_difference_in_changes_between_members_as_percent_of_their_mean_size": 3.4}, "PBEsol against r²SCAN+rVV10": {"on_each_member's_sign": {"agree": 3, "disagree": 0}, "on_each_pair's_order": {"agree": 3, "disagree": 0}, "mean_difference": -0.104, "mean_absolute_difference_as_percent_of_the_mean_size": 22.7, "mean_absolute_difference_in_changes_between_members_as_percent_of_their_mean_size": 18.3}, "LDA against r²SCAN+rVV10": {"on_each_member's_sign": {"agree": 3, "disagree": 0}, "on_each_pair's_order": {"agree": 3, "disagree": 0}, "mean_difference": -0.0837, "mean_absolute_difference_as_percent_of_the_mean_size": 15.4, "mean_absolute_difference_in_changes_between_members_as_percent_of_their_mean_size": 4.5}, "one-shot HSE06 against r²SCAN+rVV10": {"on_each_member's_sign": {"agree": 3, "disagree": 0}, "on_each_pair's_order": {"agree": 3, "disagree": 0}, "mean_difference": -0.17, "mean_absolute_difference_as_percent_of_the_mean_size": 31.4, "mean_absolute_difference_in_changes_between_members_as_percent_of_their_mean_size": 17.4}}}, {"quantity": "the film's energy over the compound's usual crystal, against free HF and H2O at 0 K, in meV per cation", "methods_and_checks": ["Single points, in VASP unless another code is named, on r²SCAN+rVV10 structures that the learned potential PET-MAD searched, at 0 K with static nuclei. One-shot HSE06 is HSE06's energy and levels on r²SCAN+rVV10's orbitals, without self-consistency. It hasn't been checked against measurements. A search with twice the effort, from another seed, found a lower form, by over 0.02 J/m², in 3 of 34 films with an ending or moved ions that keep their phase. The largest gain was 0.09 J/m², or 8% of their mean surface energy. The records give the forms so found, but a film with no such start may have missed as much."], "members": [{"member": "1 × (O replaced by 2 F) on each face", "r²SCAN+rVV10": 189.2, "r²SCAN": 123.9, "PBEsol": 118.9, "LDA": 154.2, "one-shot HSE06": 100.9}, {"member": "2 × (O replaced by 2 F) on each face", "r²SCAN+rVV10": -49.5, "r²SCAN": -106.2, "PBEsol": -79.7, "LDA": -73.3, "one-shot HSE06": -98.8}, {"member": "3 × (O replaced by 2 F) on each face", "note": "It lies on another cut of the crystal than the one that breaks the fewest bonds, on which it ended higher or left its phase. Its cut leaves part of a rumpled layer on each face, so each of its layers here joins parts of two. Like films may lie on either cut, and a difference between them can be mainly due to that. The bare film that its change counts from lies on another cut of the crystal, so that change includes rearranging the film from one cut to the other. Its cut leaves two unlike faces.", "r²SCAN+rVV10": -241.8, "r²SCAN": -292.7, "PBEsol": -233.2, "LDA": -257.3, "one-shot HSE06": -255.0}], "agreement": {"margin": 3.0, "all methods": {"on_each_member's_sign": {"agree": 3, "disagree": 0}, "on_each_pair's_order": {"agree": 3, "disagree": 0}}, "r²SCAN against r²SCAN+rVV10": {"on_each_member's_sign": {"agree": 3, "disagree": 0}, "on_each_pair's_order": {"agree": 3, "disagree": 0}, "mean_difference": -57.6, "mean_absolute_difference_as_percent_of_the_mean_size": 36.0, "mean_absolute_difference_in_changes_between_members_as_percent_of_their_mean_size": 3.3}, "PBEsol against r²SCAN+rVV10": {"on_each_member's_sign": {"agree": 3, "disagree": 0}, "on_each_pair's_order": {"agree": 3, "disagree": 0}, "mean_difference": -30.6, "mean_absolute_difference_as_percent_of_the_mean_size": 22.7, "mean_absolute_difference_in_changes_between_members_as_percent_of_their_mean_size": 18.3}, "LDA against r²SCAN+rVV10": {"on_each_member's_sign": {"agree": 3, "disagree": 0}, "on_each_pair's_order": {"agree": 3, "disagree": 0}, "mean_difference": -24.8, "mean_absolute_difference_as_percent_of_the_mean_size": 15.5, "mean_absolute_difference_in_changes_between_members_as_percent_of_their_mean_size": 4.5}, "one-shot HSE06 against r²SCAN+rVV10": {"on_each_member's_sign": {"agree": 3, "disagree": 0}, "on_each_pair's_order": {"agree": 3, "disagree": 0}, "mean_difference": -50.3, "mean_absolute_difference_as_percent_of_the_mean_size": 31.4, "mean_absolute_difference_in_changes_between_members_as_percent_of_their_mean_size": 17.4}}}, {"quantity": "the energy of the change from the bare film, against free HF and H2O at 0 K, in eV for each (O replaced by 2 F)", "methods_and_checks": ["Single points, in VASP unless another code is named, on r²SCAN+rVV10 structures that the learned potential PET-MAD searched, at 0 K with static nuclei. One-shot HSE06 is HSE06's energy and levels on r²SCAN+rVV10's orbitals, without self-consistency. It hasn't been checked against measurements. A search with twice the effort, from another seed, found a lower form, by over 0.02 J/m², in 3 of 34 films with an ending or moved ions that keep their phase. The largest gain was 0.09 J/m², or 8% of their mean surface energy. The records give the forms so found, but a film with no such start may have missed as much."], "members": [{"member": "1 × (O replaced by 2 F) on each face", "r²SCAN+rVV10": -2.979, "r²SCAN": -2.939, "PBEsol": -2.665, "LDA": -2.83, "one-shot HSE06": -2.776}, {"member": "2 × (O replaced by 2 F) on each face", "r²SCAN+rVV10": -2.444, "r²SCAN": -2.39, "PBEsol": -2.127, "LDA": -2.325, "one-shot HSE06": -2.187}, {"member": "3 × (O replaced by 2 F) on each face", "note": "It lies on another cut of the crystal than the one that breaks the fewest bonds, on which it ended higher or left its phase. Its cut leaves part of a rumpled layer on each face, so each of its layers here joins parts of two. Like films may lie on either cut, and a difference between them can be mainly due to that. The bare film that its change counts from lies on another cut of the crystal, so that change includes rearranging the film from one cut to the other. Its cut leaves two unlike faces.", "r²SCAN+rVV10": -2.142, "r²SCAN": -2.09, "PBEsol": -1.827, "LDA": -2.041, "one-shot HSE06": -1.874}], "agreement": {"margin": 0.03, "all methods": {"on_each_member's_sign": {"agree": 3, "disagree": 0}, "on_each_pair's_order": {"agree": 3, "disagree": 0}}, "r²SCAN against r²SCAN+rVV10": {"on_each_member's_sign": {"agree": 3, "disagree": 0}, "on_each_pair's_order": {"agree": 3, "disagree": 0}, "mean_difference": 0.0487, "mean_absolute_difference_as_percent_of_the_mean_size": 1.9, "mean_absolute_difference_in_changes_between_members_as_percent_of_their_mean_size": 1.7}, "PBEsol against r²SCAN+rVV10": {"on_each_member's_sign": {"agree": 3, "disagree": 0}, "on_each_pair's_order": {"agree": 3, "disagree": 0}, "mean_difference": 0.315, "mean_absolute_difference_as_percent_of_the_mean_size": 12.5, "mean_absolute_difference_in_changes_between_members_as_percent_of_their_mean_size": 0.4}, "LDA against r²SCAN+rVV10": {"on_each_member's_sign": {"agree": 3, "disagree": 0}, "on_each_pair's_order": {"agree": 3, "disagree": 0}, "mean_difference": 0.123, "mean_absolute_difference_as_percent_of_the_mean_size": 4.9, "mean_absolute_difference_in_changes_between_members_as_percent_of_their_mean_size": 5.7}, "one-shot HSE06 against r²SCAN+rVV10": {"on_each_member's_sign": {"agree": 3, "disagree": 0}, "on_each_pair's_order": {"agree": 3, "disagree": 0}, "mean_difference": 0.243, "mean_absolute_difference_as_percent_of_the_mean_size": 9.6, "mean_absolute_difference_in_changes_between_members_as_percent_of_their_mean_size": 7.8}}}, {"quantity": "the mean surface energy of its two faces, against free NH3 and H2O at 0 K, in J/m²", "methods_and_checks": ["Single points, in VASP unless another code is named, on r²SCAN+rVV10 structures that the learned potential PET-MAD searched, at 0 K with static nuclei. One-shot HSE06 is HSE06's energy and levels on r²SCAN+rVV10's orbitals, without self-consistency. It hasn't been checked against measurements. A search with twice the effort, from another seed, found a lower form, by over 0.02 J/m², in 3 of 34 films with an ending or moved ions that keep their phase. The largest gain was 0.09 J/m², or 8% of their mean surface energy. The records give the forms so found, but a film with no such start may have missed as much."], "members": [{"member": "1 × (O replaced by NH) on each face", "r²SCAN+rVV10": 2.388, "r²SCAN": 2.165, "PBEsol": 1.977, "LDA": 2.158, "one-shot HSE06": 1.979, "HSE06": 1.972}, {"member": "3 × (O replaced by NH) on each face", "r²SCAN+rVV10": 3.279, "r²SCAN": 3.09, "PBEsol": 2.788, "LDA": 2.976, "one-shot HSE06": 2.841, "HSE06": 2.834}, {"member": "1 × (3 O replaced by 2 N) on each face", "r²SCAN+rVV10": 4.081, "r²SCAN": 3.802, "PBEsol": 3.483, "LDA": 3.852, "one-shot HSE06": 3.466, "HSE06": 3.459}], "agreement": {"margin": 0.02, "all methods": {"on_each_member's_sign": {"agree": 3, "disagree": 0}, "on_each_pair's_order": {"agree": 3, "disagree": 0}}, "r²SCAN against r²SCAN+rVV10": {"on_each_member's_sign": {"agree": 3, "disagree": 0}, "on_each_pair's_order": {"agree": 3, "disagree": 0}, "mean_difference": -0.23, "mean_absolute_difference_as_percent_of_the_mean_size": 7.1, "mean_absolute_difference_in_changes_between_members_as_percent_of_their_mean_size": 5.3}, "PBEsol against r²SCAN+rVV10": {"on_each_member's_sign": {"agree": 3, "disagree": 0}, "on_each_pair's_order": {"agree": 3, "disagree": 0}, "mean_difference": -0.5, "mean_absolute_difference_as_percent_of_the_mean_size": 15.4, "mean_absolute_difference_in_changes_between_members_as_percent_of_their_mean_size": 11.0}, "LDA against r²SCAN+rVV10": {"on_each_member's_sign": {"agree": 3, "disagree": 0}, "on_each_pair's_order": {"agree": 3, "disagree": 0}, "mean_difference": -0.254, "mean_absolute_difference_as_percent_of_the_mean_size": 7.8, "mean_absolute_difference_in_changes_between_members_as_percent_of_their_mean_size": 4.4}, "one-shot HSE06 against r²SCAN+rVV10": {"on_each_member's_sign": {"agree": 3, "disagree": 0}, "on_each_pair's_order": {"agree": 3, "disagree": 0}, "mean_difference": -0.487, "mean_absolute_difference_as_percent_of_the_mean_size": 15.0, "mean_absolute_difference_in_changes_between_members_as_percent_of_their_mean_size": 12.2}, "HSE06 against r²SCAN+rVV10": {"on_each_member's_sign": {"agree": 3, "disagree": 0}, "on_each_pair's_order": {"agree": 3, "disagree": 0}, "mean_difference": -0.494, "mean_absolute_difference_as_percent_of_the_mean_size": 15.2, "mean_absolute_difference_in_changes_between_members_as_percent_of_their_mean_size": 12.2}}}, {"quantity": "the film's energy over the compound's usual crystal, against free NH3 and H2O at 0 K, in meV per cation", "methods_and_checks": ["Single points, in VASP unless another code is named, on r²SCAN+rVV10 structures that the learned potential PET-MAD searched, at 0 K with static nuclei. One-shot HSE06 is HSE06's energy and levels on r²SCAN+rVV10's orbitals, without self-consistency. It hasn't been checked against measurements. A search with twice the effort, from another seed, found a lower form, by over 0.02 J/m², in 3 of 34 films with an ending or moved ions that keep their phase. The largest gain was 0.09 J/m², or 8% of their mean surface energy. The records give the forms so found, but a film with no such start may have missed as much."], "members": [{"member": "1 × (O replaced by NH) on each face", "r²SCAN+rVV10": 705.7, "r²SCAN": 639.7, "PBEsol": 584.3, "LDA": 637.7, "one-shot HSE06": 584.7, "HSE06": 582.7}, {"member": "3 × (O replaced by NH) on each face", "r²SCAN+rVV10": 968.8, "r²SCAN": 913.1, "PBEsol": 823.9, "LDA": 879.4, "one-shot HSE06": 839.4, "HSE06": 837.5}, {"member": "1 × (3 O replaced by 2 N) on each face", "r²SCAN+rVV10": 1205.9, "r²SCAN": 1123.5, "PBEsol": 1029.0, "LDA": 1138.3, "one-shot HSE06": 1024.1, "HSE06": 1022.2}], "agreement": {"margin": 3.0, "all methods": {"on_each_member's_sign": {"agree": 3, "disagree": 0}, "on_each_pair's_order": {"agree": 3, "disagree": 0}}, "r²SCAN against r²SCAN+rVV10": {"on_each_member's_sign": {"agree": 3, "disagree": 0}, "on_each_pair's_order": {"agree": 3, "disagree": 0}, "mean_difference": -68.0, "mean_absolute_difference_as_percent_of_the_mean_size": 7.1, "mean_absolute_difference_in_changes_between_members_as_percent_of_their_mean_size": 5.3}, "PBEsol against r²SCAN+rVV10": {"on_each_member's_sign": {"agree": 3, "disagree": 0}, "on_each_pair's_order": {"agree": 3, "disagree": 0}, "mean_difference": -148.0, "mean_absolute_difference_as_percent_of_the_mean_size": 15.4, "mean_absolute_difference_in_changes_between_members_as_percent_of_their_mean_size": 11.1}, "LDA against r²SCAN+rVV10": {"on_each_member's_sign": {"agree": 3, "disagree": 0}, "on_each_pair's_order": {"agree": 3, "disagree": 0}, "mean_difference": -75.0, "mean_absolute_difference_as_percent_of_the_mean_size": 7.8, "mean_absolute_difference_in_changes_between_members_as_percent_of_their_mean_size": 4.4}, "one-shot HSE06 against r²SCAN+rVV10": {"on_each_member's_sign": {"agree": 3, "disagree": 0}, "on_each_pair's_order": {"agree": 3, "disagree": 0}, "mean_difference": -144.0, "mean_absolute_difference_as_percent_of_the_mean_size": 15.0, "mean_absolute_difference_in_changes_between_members_as_percent_of_their_mean_size": 12.2}, "HSE06 against r²SCAN+rVV10": {"on_each_member's_sign": {"agree": 3, "disagree": 0}, "on_each_pair's_order": {"agree": 3, "disagree": 0}, "mean_difference": -146.0, "mean_absolute_difference_as_percent_of_the_mean_size": 15.2, "mean_absolute_difference_in_changes_between_members_as_percent_of_their_mean_size": 12.1}}}, {"quantity": "the energy of the change from the bare film, against free NH3 and H2O at 0 K, in eV for each (O replaced by NH)", "methods_and_checks": ["Single points, in VASP unless another code is named, on r²SCAN+rVV10 structures that the learned potential PET-MAD searched, at 0 K with static nuclei. One-shot HSE06 is HSE06's energy and levels on r²SCAN+rVV10's orbitals, without self-consistency. It hasn't been checked against measurements. A search with twice the effort, from another seed, found a lower form, by over 0.02 J/m², in 3 of 34 films with an ending or moved ions that keep their phase. The largest gain was 0.09 J/m², or 8% of their mean surface energy. The records give the forms so found, but a film with no such start may have missed as much."], "members": [{"member": "1 × (O replaced by NH) on each face", "r²SCAN+rVV10": 1.153, "r²SCAN": 1.187, "PBEsol": 1.057, "LDA": 1.038, "one-shot HSE06": 1.095, "HSE06": 1.093}, {"member": "3 × (O replaced by NH) on each face", "r²SCAN+rVV10": 1.086, "r²SCAN": 1.125, "PBEsol": 0.992, "LDA": 0.991, "one-shot HSE06": 1.044, "HSE06": 1.044}], "agreement": {"margin": 0.03, "all methods": {"on_each_member's_sign": {"agree": 2, "disagree": 0}, "on_each_pair's_order": {"agree": 1, "disagree": 0}}, "r²SCAN against r²SCAN+rVV10": {"on_each_member's_sign": {"agree": 2, "disagree": 0}, "on_each_pair's_order": {"agree": 1, "disagree": 0}, "mean_difference": 0.0365, "mean_absolute_difference_as_percent_of_the_mean_size": 3.3, "mean_absolute_difference_in_changes_between_members_as_percent_of_their_mean_size": 7.5}, "PBEsol against r²SCAN+rVV10": {"on_each_member's_sign": {"agree": 2, "disagree": 0}, "on_each_pair's_order": {"agree": 1, "disagree": 0}, "mean_difference": -0.095, "mean_absolute_difference_as_percent_of_the_mean_size": 8.5, "mean_absolute_difference_in_changes_between_members_as_percent_of_their_mean_size": 3.0}, "LDA against r²SCAN+rVV10": {"on_each_member's_sign": {"agree": 2, "disagree": 0}, "on_each_pair's_order": {"agree": 1, "disagree": 0}, "mean_difference": -0.105, "mean_absolute_difference_as_percent_of_the_mean_size": 9.4, "mean_absolute_difference_in_changes_between_members_as_percent_of_their_mean_size": 29.9}, "one-shot HSE06 against r²SCAN+rVV10": {"on_each_member's_sign": {"agree": 2, "disagree": 0}, "on_each_pair's_order": {"agree": 1, "disagree": 0}, "mean_difference": -0.05, "mean_absolute_difference_as_percent_of_the_mean_size": 4.5, "mean_absolute_difference_in_changes_between_members_as_percent_of_their_mean_size": 23.9}, "HSE06 against r²SCAN+rVV10": {"on_each_member's_sign": {"agree": 2, "disagree": 0}, "on_each_pair's_order": {"agree": 1, "disagree": 0}, "mean_difference": -0.051, "mean_absolute_difference_as_percent_of_the_mean_size": 4.6, "mean_absolute_difference_in_changes_between_members_as_percent_of_their_mean_size": 26.9}}}, {"quantity": "the mean surface energy of its two faces, against free O2 at 0 K, in J/m²", "methods_and_checks": ["Single points, in VASP unless another code is named, on r²SCAN+rVV10 structures that the learned potential PET-MAD searched, at 0 K with static nuclei. One-shot HSE06 is HSE06's energy and levels on r²SCAN+rVV10's orbitals, without self-consistency. It hasn't been checked against measurements. A search with twice the effort, from another seed, found a lower form, by over 0.02 J/m², in 3 of 34 films with an ending or moved ions that keep their phase. The largest gain was 0.09 J/m², or 8% of their mean surface energy. The records give the forms so found, but a film with no such start may have missed as much."], "members": [{"member": "1 × (O added as a peroxide) on each face", "r²SCAN+rVV10": 1.923, "r²SCAN": 1.74, "PBEsol": 1.563, "LDA": 1.625, "one-shot HSE06": 1.672, "HSE06": 1.665}, {"member": "3 × (O added as a peroxide) on each face", "r²SCAN+rVV10": 2.454, "r²SCAN": 2.37, "PBEsol": 2.053, "LDA": 1.845, "one-shot HSE06": 2.418}], "agreement": {"margin": 0.02, "all methods": {"on_each_member's_sign": {"agree": 2, "disagree": 0}, "on_each_pair's_order": {"agree": 1, "disagree": 0}}, "r²SCAN against r²SCAN+rVV10": {"on_each_member's_sign": {"agree": 2, "disagree": 0}, "on_each_pair's_order": {"agree": 1, "disagree": 0}, "mean_difference": -0.134, "mean_absolute_difference_as_percent_of_the_mean_size": 6.1, "mean_absolute_difference_in_changes_between_members_as_percent_of_their_mean_size": 18.6}, "PBEsol against r²SCAN+rVV10": {"on_each_member's_sign": {"agree": 2, "disagree": 0}, "on_each_pair's_order": {"agree": 1, "disagree": 0}, "mean_difference": -0.381, "mean_absolute_difference_as_percent_of_the_mean_size": 17.4, "mean_absolute_difference_in_changes_between_members_as_percent_of_their_mean_size": 7.7}, "LDA against r²SCAN+rVV10": {"on_each_member's_sign": {"agree": 2, "disagree": 0}, "on_each_pair's_order": {"agree": 1, "disagree": 0}, "mean_difference": -0.454, "mean_absolute_difference_as_percent_of_the_mean_size": 20.7, "mean_absolute_difference_in_changes_between_members_as_percent_of_their_mean_size": 58.6}, "one-shot HSE06 against r²SCAN+rVV10": {"on_each_member's_sign": {"agree": 2, "disagree": 0}, "on_each_pair's_order": {"agree": 1, "disagree": 0}, "mean_difference": -0.144, "mean_absolute_difference_as_percent_of_the_mean_size": 6.6, "mean_absolute_difference_in_changes_between_members_as_percent_of_their_mean_size": 40.5}}}, {"quantity": "the film's energy over the compound's usual crystal, against free O2 at 0 K, in meV per cation", "methods_and_checks": ["Single points, in VASP unless another code is named, on r²SCAN+rVV10 structures that the learned potential PET-MAD searched, at 0 K with static nuclei. One-shot HSE06 is HSE06's energy and levels on r²SCAN+rVV10's orbitals, without self-consistency. It hasn't been checked against measurements. A search with twice the effort, from another seed, found a lower form, by over 0.02 J/m², in 3 of 34 films with an ending or moved ions that keep their phase. The largest gain was 0.09 J/m², or 8% of their mean surface energy. The records give the forms so found, but a film with no such start may have missed as much."], "members": [{"member": "1 × (O added as a peroxide) on each face", "r²SCAN+rVV10": 568.3, "r²SCAN": 514.0, "PBEsol": 461.8, "LDA": 480.1, "one-shot HSE06": 494.0, "HSE06": 491.9}, {"member": "3 × (O added as a peroxide) on each face", "r²SCAN+rVV10": 725.1, "r²SCAN": 700.3, "PBEsol": 606.7, "LDA": 545.2, "one-shot HSE06": 714.4}], "agreement": {"margin": 3.0, "all methods": {"on_each_member's_sign": {"agree": 2, "disagree": 0}, "on_each_pair's_order": {"agree": 1, "disagree": 0}}, "r²SCAN against r²SCAN+rVV10": {"on_each_member's_sign": {"agree": 2, "disagree": 0}, "on_each_pair's_order": {"agree": 1, "disagree": 0}, "mean_difference": -39.6, "mean_absolute_difference_as_percent_of_the_mean_size": 6.1, "mean_absolute_difference_in_changes_between_members_as_percent_of_their_mean_size": 18.8}, "PBEsol against r²SCAN+rVV10": {"on_each_member's_sign": {"agree": 2, "disagree": 0}, "on_each_pair's_order": {"agree": 1, "disagree": 0}, "mean_difference": -112.0, "mean_absolute_difference_as_percent_of_the_mean_size": 17.4, "mean_absolute_difference_in_changes_between_members_as_percent_of_their_mean_size": 7.6}, "LDA against r²SCAN+rVV10": {"on_each_member's_sign": {"agree": 2, "disagree": 0}, "on_each_pair's_order": {"agree": 1, "disagree": 0}, "mean_difference": -134.0, "mean_absolute_difference_as_percent_of_the_mean_size": 20.7, "mean_absolute_difference_in_changes_between_members_as_percent_of_their_mean_size": 58.5}, "one-shot HSE06 against r²SCAN+rVV10": {"on_each_member's_sign": {"agree": 2, "disagree": 0}, "on_each_pair's_order": {"agree": 1, "disagree": 0}, "mean_difference": -42.5, "mean_absolute_difference_as_percent_of_the_mean_size": 6.6, "mean_absolute_difference_in_changes_between_members_as_percent_of_their_mean_size": 40.6}}}, {"quantity": "the energy of the change from the bare film, against free O2 at 0 K, in eV for each (O added as a peroxide)", "methods_and_checks": ["Single points, in VASP unless another code is named, on r²SCAN+rVV10 structures that the learned potential PET-MAD searched, at 0 K with static nuclei. One-shot HSE06 is HSE06's energy and levels on r²SCAN+rVV10's orbitals, without self-consistency. It hasn't been checked against measurements. A search with twice the effort, from another seed, found a lower form, by over 0.02 J/m², in 3 of 34 films with an ending or moved ions that keep their phase. The largest gain was 0.09 J/m², or 8% of their mean surface energy. The records give the forms so found, but a film with no such start may have missed as much."], "members": [{"member": "1 × (O added as a peroxide) on each face", "r²SCAN+rVV10": 0.054, "r²SCAN": 0.182, "PBEsol": 0.078, "LDA": -0.223, "one-shot HSE06": 0.37, "HSE06": 0.366}, {"member": "3 × (O added as a peroxide) on each face", "r²SCAN+rVV10": 0.436, "r²SCAN": 0.557, "PBEsol": 0.412, "LDA": 0.099, "one-shot HSE06": 0.711}], "agreement": {"margin": 0.03, "all methods": {"on_each_member's_sign": {"agree": 1, "disagree": 1}, "on_each_pair's_order": {"agree": 1, "disagree": 0}}, "r²SCAN against r²SCAN+rVV10": {"on_each_member's_sign": {"agree": 2, "disagree": 0}, "on_each_pair's_order": {"agree": 1, "disagree": 0}, "mean_difference": 0.125, "mean_absolute_difference_as_percent_of_the_mean_size": 50.8, "mean_absolute_difference_in_changes_between_members_as_percent_of_their_mean_size": 1.8}, "PBEsol against r²SCAN+rVV10": {"on_each_member's_sign": {"agree": 2, "disagree": 0}, "on_each_pair's_order": {"agree": 1, "disagree": 0}, "mean_difference": 0.0, "mean_absolute_difference_as_percent_of_the_mean_size": 9.8, "mean_absolute_difference_in_changes_between_members_as_percent_of_their_mean_size": 12.6}, "LDA against r²SCAN+rVV10": {"on_each_member's_sign": {"agree": 1, "disagree": 1}, "on_each_pair's_order": {"agree": 1, "disagree": 0}, "mean_difference": -0.307, "mean_absolute_difference_as_percent_of_the_mean_size": 125.3, "mean_absolute_difference_in_changes_between_members_as_percent_of_their_mean_size": 15.7}, "one-shot HSE06 against r²SCAN+rVV10": {"on_each_member's_sign": {"agree": 2, "disagree": 0}, "on_each_pair's_order": {"agree": 1, "disagree": 0}, "mean_difference": 0.295, "mean_absolute_difference_as_percent_of_the_mean_size": 120.6, "mean_absolute_difference_in_changes_between_members_as_percent_of_their_mean_size": 10.7}}}]}